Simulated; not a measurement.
{"material": "amorphous GeO₂", "defect": "Gd in place of Ge", "method": "These results are calculated by density functional theory, in the hybrid HSE06 unless a key names another functional. The film is modelled by 6 periodic cells, with no surface, which were chosen from 11 for a low energy and a wide gap. First the learned potential PET-MAD-S 1.6 quenched them from the melt at about 60 K/ps, with springs to keep hot anions from pairing. r²SCAN then aged each by keeping whichever of over 100 local disturbances lowered it, and r²SCAN+rVV10 relaxed it to zero stress. Plain r²SCAN then relaxed its atoms once more. Each site is a random Ge atom of a cell. The film only relaxes about the defect, and isn't melted or annealed with it, so an impurity that was there during growth may be bonded otherwise. Our plane-wave PAW DFT code relaxed each charge at fixed volume and spin, first in r²SCAN (500 eV) from distorted starts and from the neighbouring charges' structures, and then in HSE06 (450 eV) from the best of those, at the k-point (¼, ¼, ¼), with Γ too for the band edges. Spin–orbit coupling and zero-point motion are left out. Charged cells have Kumagai and Oba's correction, and vertical levels that of Gake et al., both in our own code, with the film's dielectric constants from perturbation theory in r²SCAN, at Γ in one to three of its cells.", "known_error": "In our tests, mostly on vacancies, H and main-group guests in oxides and nitrides, a site's thermodynamic level in HSE06 moved by 0.05 eV in VASP at the same structures (root mean square), by 0.2 in a cell four times as large, and by 0.2 with 60% more starts, which moved a mean of six sites by 0.1. Most hardly moved, and a few by 1 eV or more. Those starts moved HSE06's vertical levels by 0.4 eV, and formation energies in both HSE06 and r²SCAN by 0.2, apart from two sites in Si₃N₄. Where we compared them, HSE06's gaps of such cells lay from about 1.5 eV under measured ones (SiO₂ and AlN) to about 1 over (Nb₂O₅), so whether a level near an edge is in a real film's gap isn't settled.", "check_against_measurements": "In HSE06, eleven vertical levels in amorphous oxides were 0.9 eV from measured absorption, photoemission and detrapping energies (root mean square), which misses our bar of 0.6, though an absorption also has the attraction that these leave out. The error in a change was 1.2 eV, against 2.1 for predicting none. HSE06's thermodynamic levels in two silicate glasses failed against redox potentials in melts: under 80% of pairs were in order, and changes were worse than predicting none. A melt compensates each charge and these cells don't, and the errors follow the defect's charge, by about 1 eV for each unit.", "warnings": ["Where a relaxed state has an unpaired hole on the film's anions, its spin was only tried parallel to the 4f shell's."], "definitions": "A level is the Fermi level at which two relaxed charges are equal in energy, whatever barrier lies between them. A vertical level keeps the atoms of its first charge, and has no attraction between electron and hole. Each method's edges are its own highest filled and lowest empty levels of the same cell with nothing added. They can be tail states, and they and the film's own traps can lie on the miscoordinated atoms that a fast quench leaves. U is the level at which a charge gains an electron less that at which it loses one. It is given only at sites where every carrier is on or beside the defect, and the spin on the Gd changes in both steps with no bond between anions made or broken, so its mean needn't be the difference of the mean levels. A carrier counts as spread if under about half of it lies in a sphere of 15 atoms' volume. So small a cell can't hold a shallow, hydrogen-like state. A state with no unpaired electron is spin-restricted. Each method has its own state of each charge, which is the lowest that it found, except that one with a spread carrier has to be 0.7 eV lower to count, and one with a carrier trapped elsewhere 0.5 eV. Charges that weren't tried can be lower, as the film itself can trap further carriers. A bond is any contact within 0.45 Å of the covalent radii's sum that no third atom bridges at over 80°. Formation energies have the Fermi level at the method's own valence edge, and exchange atoms with hcp Gd and Ge. They leave out what the glass itself gained, where undoing the defect shows a gain. If the Gd held all the change, its formal valence would be the charge plus 4. An atom's spin or share is that in its Voronoi cell.", "charges_tried": ["0", "−1"], "site": "5 of 6", "place_angstrom": [8.89, 7.92, 3.61], "bonds_of_the_Ge_that_was_there_in_r2scan": "O at 1.74, O at 1.75, O at 1.75, O at 1.76 Å", "the_host_cells_atoms_by_number_of_bonds_in_r2scan": {"Ge": {"4": 36}, "O": {"2": 72}}, "structure_before_relaxing_made_from_the_r2scan_host": {"lattice_angstrom": [[12.326, -0.205, -0.277], [-0.206, 11.805, -0.128], [-0.279, -0.127, 11.4]], "positions_angstrom": {"Ge1": [4.34, 6.1, 3.84], "Ge2": [3.3, 0.14, 9.24], "Ge3": [2.19, 4.35, 8.9], "Ge4": [5.08, 2.06, 2.57], "Ge5": [4.16, 5.97, 7.0], "Ge6": [11.45, 9.47, 8.55], "Ge7": [5.05, 1.23, 6.77], "Ge8": [4.36, 2.43, 10.8], "Ge9": [7.1, 5.72, 4.65], "Ge10": [1.97, 9.57, 7.82], "Ge11": [6.59, 3.94, 7.17], "Ge12": [1.63, 4.59, 3.51], "Ge13": [11.07, 9.94, 3.8], "Ge14": [8.91, 7.89, 9.43], "Ge15": [0.25, 2.47, 1.56], "Ge16": [8.96, 4.91, 8.85], "Ge17": [4.72, 11.15, 3.91], "Ge18": [4.97, 8.71, 7.75], "Ge19": [1.49, 6.27, 11.2], "Ge20": [6.52, 8.93, 5.05], "Ge21": [4.21, 7.78, 1.2], "Ge22": [-0.07, 11.8, -0.16], "Ge23": [9.91, 2.14, 8.42], "Ge24": [1.78, 11.07, 4.94], "Ge25": [0.57, 1.84, 8.25], "Ge26": [-0.16, 6.57, 2.27], "Ge27": [1.33, 9.04, 0.97], "Ge28": [6.85, 10.15, 9.62], "Ge29": [10.08, 4.5, 0.68], "Ge30": [7.22, 1.48, 10.13], "Ge31": [10.77, -0.15, 6.56], "Ge32": [2.85, 2.35, 4.96], "Ge33": [10.52, 0.23, 1.87], "Ge34": [8.05, 2.21, 1.78], "Ge35": [7.4, 8.48, 0.58], "O36": [3.23, 10.33, 4.32], "O37": [3.37, 3.57, 9.93], "O38": [3.03, 5.42, 2.92], "O39": [0.95, 1.52, 0.26], "O40": [9.11, 6.57, 8.31], "O41": [0.83, 5.72, 1.1], "O42": [0.9, 7.92, 10.92], "O43": [11.26, 3.22, 0.68], "O44": [4.82, 0.31, 2.57], "O45": [10.51, 10.1, 7.22], "O46": [8.13, 7.38, 10.91], "O47": [8.25, 8.95, 4.89], "O48": [11.92, 1.11, 2.44], "O49": [7.26, 4.5, 8.68], "O50": [7.61, 4.64, 5.91], "O51": [4.96, 4.43, 6.87], "O52": [0.27, 5.69, 3.72], "O53": [1.84, 3.76, 5.03], "O54": [7.19, -0.01, 9.24], "O55": [3.48, 6.52, 0.2], "O56": [4.59, 0.12, 8.04], "O57": [5.86, 2.55, 9.88], "O58": [3.05, 9.11, 1.33], "O59": [0.45, 8.76, 8.11], "O60": [2.81, 5.73, 8.04], "O61": [5.49, 0.42, 5.3], "O62": [8.57, 6.21, 3.86], "O63": [5.26, 9.51, 9.26], "O64": [1.95, 0.91, 4.52], "O65": [11.51, 1.82, 9.05], "O66": [6.77, 2.4, 2.94], "O67": [8.04, 8.41, 2.18], "O68": [6.19, 7.2, 5.11], "O69": [1.93, 1.17, 9.05], "O70": [0.47, 10.14, 4.3], "O71": [5.85, 9.59, 6.51], "O72": [3.6, 6.4, 5.4], "O73": [4.69, 7.49, 2.85], "O74": [10.52, 8.55, 9.69], "O75": [5.76, 5.04, 3.75], "O76": [10.76, 0.04, 0.12], "O77": [9.85, 3.79, 7.83], "O78": [0.74, 10.65, 0.89], "O79": [4.7, 2.92, 1.1], "O80": [6.48, 2.19, 7.13], "O81": [3.96, 0.72, 10.73], "O82": [5.35, 7.01, 7.78], "O83": [0.32, 8.25, 2.21], "O84": [8.77, 2.19, 9.74], "O85": [7.5, 10.12, -0.07], "O86": [5.73, 8.04, 0.39], "O87": [-0.04, 0.96, 6.87], "O88": [5.91, 9.89, 3.72], "O89": [9.18, 1.11, 2.51], "O90": [10.6, 8.24, 3.83], "O91": [9.54, 0.94, 7.18], "O92": [7.43, 1.29, 0.43], "O93": [7.95, 9.15, 8.67], "O94": [2.52, 10.31, 9.31], "O95": [3.27, 8.54, 7.31], "O96": [9.59, 4.95, 10.46], "O97": [1.19, 3.42, 7.83], "O98": [1.78, 10.89, 6.68], "O99": [1.07, 5.17, 9.96], "O100": [1.54, 3.29, 2.34], "O101": [10.51, 5.95, 1.6], "O102": [3.54, 2.09, 6.54], "O103": [10.4, 10.38, 2.26], "O104": [-0.26, 11.12, 9.6], "O105": [10.32, 11.2, 4.77], "O106": [8.61, 3.82, 1.36], "O107": [4.12, 2.75, 3.84], "Gd108": [8.89, 7.92, 3.61]}}, "gap_in_hse06_ev": 5.19, "gap_in_r2scan_ev": 3.9, "levels": [{"charges": "0/−1", "above_valence_edge_in_hse06_ev": 2.29, "below_conduction_edge_in_hse06_ev": 2.9, "above_valence_edge_in_r2scan_ev": 1.55, "notes_on_hse06": ["Here the spin changes on the atoms beside the Gd, and hardly on the Gd itself."]}], "vertical_levels": [{"from_charge": "0", "to_charge": "−1", "above_valence_edge_in_hse06_ev": 4.26, "below_conduction_edge_in_hse06_ev": 0.93}, {"from_charge": "−1", "to_charge": "0", "above_valence_edge_in_hse06_ev": 0.83, "below_conduction_edge_in_hse06_ev": 4.36}], "states_in_hse06": [{"charge": "0", "unpaired_electrons": 8, "carriers": "on or beside the defect", "lowest_of_the_charges_tried_at_fermi_levels": "below 2.29 eV", "formation_energy_in_r2scan_ev": -2.44, "bonds_of_the_added_Gd": "O at 2.08, O at 2.12, O at 2.33, O at 2.35, O at 2.51, O at 2.68, O at 2.98 Å", "atoms_with_most_spin": [{"atom": "Gd108", "spin": 6.97}, {"atom": "O90", "spin": 0.55, "from_the_added_atom_angstrom": 2.3, "bonds": "Ge at 1.74, Gd at 2.33 Å"}, {"atom": "O47", "spin": 0.44, "from_the_added_atom_angstrom": 2.3, "bonds": "Ge at 1.75, Gd at 2.35 Å"}], "other_minima": [{"uncorrected_energy_over_this_in_hse06_ev": 0.23, "unpaired_electrons": 8}, {"uncorrected_energy_over_this_in_hse06_ev": 0.77, "unpaired_electrons": 8}], "unpaired_electrons_tried_in_either_method": [8], "starts": {"HSE06": 4, "r²SCAN": 9}, "largest_force_ev_per_angstrom": 0.02, "relaxed_positions_of_atoms_that_moved_over_0.15_angstrom": {"Ge3": [2.27, 4.49, 8.88], "Ge9": [7.21, 5.65, 4.48], "Ge13": [10.95, 10.07, 4.28], "Ge14": [8.8, 8.03, 9.21], "Ge15": [0.11, 2.41, 1.65], "Ge18": [5.07, 8.76, 7.48], "Ge20": [6.74, 8.91, 4.78], "Ge22": [-0.15, 11.66, 0.02], "Ge23": [9.99, 2.26, 8.65], "Ge25": [0.64, 1.95, 8.39], "Ge26": [-0.14, 6.33, 2.2], "Ge27": [1.12, 8.94, 1.21], "Ge28": [6.92, 10.35, 9.32], "Ge29": [9.96, 4.37, 0.65], "Ge31": [10.81, 0.05, 6.75], "Ge33": [10.4, 0.03, 2.04], "Ge34": [7.95, 2.03, 1.83], "Ge35": [7.07, 8.68, 0.24], "O39": [0.83, 1.38, 0.43], "O42": [0.73, 7.96, 11.08], "O45": [10.72, 10.22, 7.24], "O46": [7.72, 7.54, 10.48], "O47": [8.4, 9.2, 4.33], "O48": [11.64, 1.16, 2.53], "O52": [0.24, 5.52, 3.68], "O54": [7.19, 0.22, 9.07], "O55": [3.42, 6.61, 0.08], "O57": [5.89, 2.71, 9.94], "O58": [2.78, 8.85, 1.71], "O62": [8.58, 5.95, 3.55], "O63": [5.39, 9.59, 8.96], "O65": [11.6, 1.92, 9.21], "O67": [7.72, 8.36, 1.75], "O68": [6.45, 7.2, 4.96], "O70": [0.37, 10.2, 4.44], "O71": [6.02, 9.56, 6.26], "O72": [3.72, 6.47, 5.29], "O73": [4.85, 7.29, 2.62], "O76": [10.67, -0.21, 0.31], "O77": [9.96, 3.89, 8.02], "O78": [0.61, 10.57, 1.16], "O82": [5.43, 7.06, 7.62], "O83": [-0.05, 8.08, 2.28], "O84": [8.82, 2.27, 9.95], "O85": [7.44, 10.29, -0.37], "O86": [5.33, 8.54, 0.17], "O87": [-0.01, 1.14, 7.0], "O88": [5.84, 9.83, 3.57], "O89": [8.94, 0.79, 2.54], "O90": [10.44, 8.47, 4.75], "O91": [9.58, 1.04, 7.47], "O93": [8.11, 9.42, 8.41], "O95": [3.34, 8.63, 7.18], "O96": [9.3, 5.04, 10.56], "O99": [1.07, 5.37, 9.79], "O100": [1.42, 3.18, 2.42], "O103": [10.38, 10.24, 2.6], "O104": [-0.24, 11.02, 9.79], "O105": [10.3, 11.53, 4.95], "O106": [8.64, 3.59, 1.46], "Gd108": [9.41, 7.74, 2.79]}}, {"charge": "−1", "unpaired_electrons": 7, "carriers": "on or beside the defect", "lowest_of_the_charges_tried_at_fermi_levels": "above 2.29 eV", "formation_energy_in_r2scan_ev": -0.89, "correction_included_in_hse06_ev": 0.16, "bonds_of_the_added_Gd": "O at 2.13, O at 2.14, O at 2.18, O at 2.21, O at 2.65, O at 2.89 Å", "atoms_with_most_spin": [{"atom": "Gd108", "spin": 6.98}], "unpaired_electrons_tried_in_either_method": [7], "starts": {"HSE06": 1, "r²SCAN": 9}, "largest_force_ev_per_angstrom": 0.039, "relaxed_positions_of_atoms_that_moved_over_0.15_angstrom": {"Ge9": [7.09, 5.55, 4.59], "Ge13": [11.28, 9.92, 4.0], "Ge14": [8.81, 7.97, 9.25], "Ge17": [4.88, 11.14, 3.93], "Ge18": [4.95, 8.75, 7.54], "Ge20": [6.66, 8.82, 4.87], "Ge28": [6.84, 10.23, 9.39], "Ge33": [10.49, 0.05, 2.03], "Ge35": [7.19, 8.55, 0.34], "O36": [3.4, 10.4, 4.48], "O46": [7.84, 7.42, 10.58], "O47": [8.33, 8.8, 4.82], "O51": [4.9, 4.42, 7.08], "O54": [7.16, 0.1, 9.1], "O58": [2.93, 8.96, 1.49], "O61": [5.67, 0.47, 5.27], "O62": [8.51, 5.72, 3.71], "O63": [5.26, 9.59, 9.02], "O67": [7.82, 8.31, 1.87], "O68": [6.17, 7.09, 4.91], "O70": [0.65, 10.38, 3.94], "O71": [5.82, 9.52, 6.27], "O73": [4.81, 7.35, 2.69], "O75": [5.65, 4.87, 3.84], "O76": [10.72, -0.11, 0.28], "O83": [0.17, 8.16, 2.21], "O85": [7.44, 10.17, -0.32], "O86": [5.48, 8.27, 0.15], "O89": [9.11, 0.95, 2.55], "O90": [11.06, 8.31, 4.42], "O93": [7.96, 9.27, 8.44], "O98": [1.59, 10.8, 6.6], "O103": [10.39, 10.22, 2.48], "O105": [10.55, 11.33, 4.79], "Gd108": [9.31, 7.65, 3.25]}}]}